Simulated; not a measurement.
{"formula": "MoIr2", "space_group": "Cmcm", "property": "Mössbauer parameters", "of": {"nucleus": "193Ir"}, "method": {"name": "r²SCAN", "program": "dft", "known_error": "These runs use's own PAW data, which differ from the ground state's."}, "notes": ["Spin–orbit coupling is left out, which can move the gradients at and beside Ir. In our tests it moved some heavy elements' by next to nothing, and Bi's in Bi₂Se₃ by over half."], "caution": "The crystal's structure or ground state is in some doubt; see the notes after the results.", "values": {"sites": {"Ir1": {"isomer_shift_mm_per_s": 0.86, "quadrupole_splitting_mm_per_s": -1.41, "Vzz_1e21_V_per_m2": -9.1, "asymmetry": 0.15, "Vzz_axis": "along c"}, "Ir2": {"isomer_shift_mm_per_s": 0.46, "quadrupole_splitting_mm_per_s": 0.76, "Vzz_1e21_V_per_m2": 4.9, "asymmetry": 0.14, "Vzz_axis": "along a (towards a neighbouring Ir)"}}, "mean_isomer_shift_mm_per_s": 0.66}, "structure": {"cell": {"a": 2.76, "b": 14.374, "c": 4.388}, "sites": [["Mo", "4c", 0, 0.1114, 0.25], ["Ir", "4c", 0, 0.444, 0.25], ["Ir", "4c", 0, 0.7765, 0.25]], "relaxed_in": "r²SCAN", "starting_structure": "a calculated one from the Alexandria database"}, "ground_state": {"method": "r²SCAN", "program": "dft", "energy_above_hull_meV_per_atom": 12, "magnetic_order": "none"}, "notes_on_the_results": {"notes": ["The parameters are for atoms at rest. Velocities are for the γ ray of 73 keV. The splitting has the sign of eQVzz, for the ground level's tabulated quadrupole moment Q of +751 mb (Stone, IAEA, INDC(NDS)-0833, 2021). A site's number counts its element's sites in the structure's order.", "By Löwdin's projections in the DFT code, Ir1's d orbitals hold 7.85 electrons, and dxy + dx²−y² − (dxz + dyz)/2 − dz² is +0.01, with z along the axis of Vzz; Ir2's d orbitals hold 7.85 electrons, and dxy + dx²−y² − (dxz + dyz)/2 − dz² is 0.00, with z along the axis of Vzz. These counts move charge from anions to cations, so they compare only between sites with like neighbours, and to about 0.03 electron. A positive imbalance makes Vzz more positive, but uneven p orbitals, which aren't counted, often outweigh it.", "The isomer shift is against Ir metal, from the density at the nucleus by a straight line that is fitted to the measured shifts of 7 sites. So few sites make the known error itself unsure, and five of them are complex ions, which we calculated in salts of our own choice.", "The remaining notes are on the crystal's structure and ground state.", "The crystal lies 12 meV per atom above another structure of this formula, one from Alexandria in space group Pnma."]}, "run_times": {"this_property": ["r²SCAN single point with electric field gradients (6 atoms, 4,800 k-points): 2.5 min on 4 vCPUs (Intel Xeon).", "r²SCAN single point with electric field gradients on a coarser k-mesh as a check (6 atoms, 2,304 k-points): 50 s on 4 vCPUs (Intel Xeon).", "r²SCAN single point (6 atoms, 1,080 k-points): 12 s on 4 vCPUs (AMD EPYC).", "Together these used 14 vCPU-minutes."]}}